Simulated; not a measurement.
{"formula": "C5H6OS2", "space_group": "Pna2_1", "property": "relaxed structure and formation energy", "method": {"name": "r²SCAN+rVV10", "program": "dft", "known_error": "On molecular and organic crystals with hydrogen in our tests, none with a Hubbard U, it put 14 formation energies 0.1 eV per atom below their measured enthalpies, and made volumes 5% too small, on average. Its competing phases and elements may have used any of our builds. Put on one zero, their energies agreed within 0.13 meV per atom in nine of ten, but about one magnetic run in fifty ended in another state."}, "notes": ["The hull is built from a list of measured and predicted phases of these elements, in the same method. Most of those were relaxed by a learned potential and then loosely by DFT, which in a few left the potential's cell as it was.", "The formation energy leaves out zero-point energy, which matters with so much hydrogen.", "The cohesive energy is relative to free atoms, and not to free molecules.", "An organic compound can lie far above the hull and still keep, since its bonds change only over high barriers.", "The groups are judged by their atoms' distances, and leave out bonds to metals.", "A label such as C1 counts that element's sites, in the structure's order.", "The formation energy is relative to graphite, H₂ molecules, O₂ molecules and orthorhombic S₈.", "In a crystal of molecules, the gap in r²SCAN+rVV10 was typically 35 to 45% narrower than by G₀W₀ in our tests."], "values": {"formation_energy_eV_per_atom": -0.148, "energy_above_hull_meV_per_atom": 172, "cohesive_energy_eV_per_atom": 4.55, "band_gap_eV": 3.21, "gap_is_direct": false, "least_direct_gap_eV": 3.27, "density_g_per_cm3": 1.62, "volume_Å3_per_atom": 10.69, "magnetic_order": "none", "covalent_groups_of_non_metals_per_formula_unit": {"C5H6OS2": 1}, "dimensions_of_bonding": 0, "is_polar": true, "nearest_neighbours_Å": {"C–H": 1.08, "C–O": 1.24, "C–C": 1.37, "C–S": 1.72}, "neighbours": {"C1": "1 O at 1.24 Å and 2 C at 1.43 and 1.52 Å", "C2": "2 H at 1.09 Å (108° apart), 1 C at 1.52 Å and 1 S at 1.80 Å (C–C–S 108°)", "C3": "1 H at 1.08 Å and 2 C at 1.37 and 1.43 Å (C–C–C 113°)", "C4": "1 C at 1.37 Å and 2 S at 1.72 and 1.75 Å", "C5": "3 H at 1.09 Å and 1 S at 1.80 Å", "H1, H2, H3, H4, H5 and H6": "1 C at 1.08 to 1.09 Å", "O": "1 C at 1.24 Å", "S1 and S2": "2 C at 1.72 to 1.80 Å (92 to 102° apart)"}, "lowest_mixture_of_other_formulas": [{"formula": "CH4", "space_group": "I-43m", "share_of_atoms": 0.357, "formation_energy_eV_per_atom": -0.258, "structure_is_from": "the Materials Project"}, {"formula": "C", "share_of_atoms": 0.286}, {"formula": "H2O", "space_group": "R-3", "share_of_atoms": 0.214, "formation_energy_eV_per_atom": -1.067, "structure_is_from": "the Materials Project"}, {"formula": "S", "share_of_atoms": 0.143}], "energy_above_that_mixture_meV_per_atom": 172}, "structure": {"cell": {"a": 19.332, "b": 3.905, "c": 7.932}, "sites": [["C", "4a", 0.0336, 0.2113, 0], ["C", "4a", 0.064, 0.3633, 0.1605], ["C", "4a", 0.0782, 0.2609, 0.8581], ["C", "4a", 0.1376, 0.4337, 0.8966], ["C", "4a", 0.1715, 0.4365, 0.5617], ["H", "4a", 0.0305, 0.5688, 0.2055], ["H", "4a", 0.0658, 0.1622, 0.7341], ["H", "4a", 0.0677, 0.1727, 0.261], ["H", "4a", 0.1218, 0.5601, 0.5383], ["H", "4a", 0.1667, 0.1591, 0.5522], ["H", "4a", 0.2101, 0.5281, 0.4718], ["O", "4a", 0.0237, 0.9291, 0.5002], ["S", "4a", 0.1475, 0.5413, 0.1088], ["S", "4a", 0.2037, 0.5585, 0.7662]], "relaxed_in": "r²SCAN+rVV10", "before_relaxation": {"source": "a measured one from the Crystallography Open Database", "space_group": "Pna2_1", "cell": {"a": 19.513, "b": 4.046, "c": 8.083}, "sites": [["C", "4a", 0.0365, 0.2035, 0], ["C", "4a", 0.0671, 0.3432, 0.1565], ["C", "4a", 0.0793, 0.2599, 0.8586], ["C", "4a", 0.1372, 0.4237, 0.8941], ["C", "4a", 0.1711, 0.4362, 0.5652], ["H", "4a", 0.0366, 0.5111, 0.2037], ["H", "4a", 0.0679, 0.1889, 0.7514], ["H", "4a", 0.0735, 0.1674, 0.2385], ["H", "4a", 0.1282, 0.5501, 0.544], ["H", "4a", 0.1635, 0.1993, 0.5618], ["H", "4a", 0.2043, 0.4971, 0.4815], ["O", "4a", 0.0194, 0.9362, 0.5007], ["S", "4a", 0.1489, 0.5255, 0.1036], ["S", "4a", 0.2029, 0.5514, 0.7665]]}}, "measured": ["Measured at 223 K: a = 19.513 Å, b = 4.046 Å and c = 8.083 Å (Blake et al., Acta Crystallographica B, 1999; COD 2105588). The relaxed volume is 6.2% smaller. In the measured cell, the relaxed fractional coordinates put every atom but H within 0.11 Å of its measured place, and every H within 0.27 Å. A measured place of H is often rough, above all where it was found with X-rays, which hardly see H and put it too near the atom that it is bonded to."], "notes_on_the_results": {"notes": ["DFT reaches this structure both by itself and after a learned potential has taken the relaxation's first steps. No distortion of lower symmetry was looked for, except any that an order of spins or orbitals brings, so the crystal may be unstable against one.", "Its volume ends 6% smaller than in the measured structure from which it began. The calculation leaves out thermal and zero-point expansion.", "The strongest bonds, judged by their lengths, form separate C₅H₆OS₂ groups, and the shortest contact between those is H–H at 2.15 Å. Between atoms other than H it is C–O at 3.28 Å.", "Another structure of this formula, in space group P2_1/c, made of separate C₅H₆OS₂ molecules whose atoms are bonded differently, lies 23 meV per atom below the crystal. That structure has a formation energy of −0.172 eV per atom and 10.8 Å³ per atom, and is listed with 56 atoms in its primitive cell. On its own mesh of k-points, that structure's gap is 3.4 eV in r²SCAN+rVV10.", "No moments survive from a start with parallel spins.", "The band gap is indirect, from a point near k = (0, 0.3, 0) to Γ. The least direct gap lies at a point near k = (0, 0.24, 0). Here k is in the reciprocal axes of the conventional cell."]}, "run_times": {"relaxation_and_ground_state": ["The learned potential PET-MAD, first guess at the structure, which DFT may not use (56 atoms): 25 s on 4 vCPUs (AMD EPYC).", "r²SCAN+rVV10 single point, 2 runs (56 atoms, 16 k-points, spin-polarised): 23 to 40 s each on 16 vCPUs (Intel Xeon).", "r²SCAN+rVV10 relaxation, 3 runs (56 atoms): from 34 s (64 k-points, 2 steps) to 47 s (15 k-points, 10 steps) on 16 vCPUs (Intel Xeon), summing to 2.1 min.", "r²SCAN+rVV10 single point with band energies, 2 runs (56 atoms, 16 k-points): 21 s (bands at 20 k-points) and 31 s (bands at 46 k-points) on 16 vCPUs (Intel Xeon).", "Together these used 66 vCPU-minutes."]}}